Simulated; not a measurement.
{"formula": "Cs2Bi2SnS6", "space_group": "C2/m", "property": "refractive index and optical absorption", "method": {"name": "r²SCAN+rVV10 by independent particles, moved to HSE06's gap, without excitons, local fields, phonons or spin–orbit coupling", "program": "dft", "known_error": "In our tests on 54 crystals with direct gaps over 1.2 eV, it missed the refractive index measured below the gap by 3% on average, while Abbe numbers were about a quarter too high, and absorption near the edge was often only half the measured."}, "notes": ["If p, d or f levels of Bi form a band edge, spin–orbit coupling mixes them, which can brighten a weak or forbidden transition, though not one that parity forbids, and can shrink the spread between polarisations.", "The onsets share the error of HSE06's gap. In our tests on 56 compounds of Tl, Pb or Bi, HSE06 without spin–orbit coupling missed the measured gap by 0.5 eV on average, and was usually too wide.", "Coordinates of k are in the reciprocal axes of the conventional cell.", "The remaining notes are on the crystal's structure and ground state.", "Without spin–orbit coupling, the gap in r²SCAN+rVV10 of a compound of Pb, Bi or Po can be far wider than the real one, as it is in PbTe and Bi₂Te₃.", "With spin–orbit coupling a gap in r²SCAN+rVV10 is usually too narrow, so it needn't be nearer the real one than the gap without."], "caution": "Some of these results are doubtful; see the notes after them.", "values": {"refractive_index_at_long_wavelengths": 2.59, "electronic_permittivity": 6.69, "refractive_index_at_589_nm": 2.85, "refractive_index_at_589_nm_by_polarisation": {"perpendicular to the ab plane": 2.61, "along a": 2.96, "along b": 2.97}, "birefringence_at_long_wavelengths": 0.235, "birefringence_at_589_nm": 0.364, "abbe_number": null, "onset_of_direct_absorption_at_1_per_μm_eV": 2.33, "onset_above_band_gap_eV": 0.3, "onset_of_direct_absorption_at_10_per_μm_eV": 3.19, "direct_absorption_at_589_nm_per_μm": 0, "efficiency_of_an_ideal_solar_cell_0.5_μm_thick_by_direct_absorption_percent": 12.7}, "structure": {"cell": {"a": 6.925, "b": 11.907, "c": 8.588, "beta": 107.04}, "sites": [["Cs", "4g", 0, 0.1744, 0], ["Bi", "4h", 0, 0.3322, 0.5], ["Sn", "2c", 0, 0, 0.5], ["S", "4i", 0.2378, 0, 0.3189], ["S", "8j", 0.2212, 0.1529, 0.6839]], "relaxed_in": "r²SCAN+rVV10", "starting_structure": "a calculated one from the Alexandria database"}, "ground_state": {"method": "r²SCAN+rVV10", "program": "dft", "energy_above_hull_meV_per_atom": 19, "magnetic_order": "none"}, "notes_on_the_results": {"notes": ["Every transition is moved up by 0.38 eV, which makes the least direct gap 2.23 eV, as in HSE06. The band gap in HSE06 is 2.03 eV, and without phonons nothing is absorbed between the two.", "The transition across r²SCAN+rVV10's least direct gap, at the zone-boundary point k = (0, 0, 0.5), is forbidden or nearly so: its Kane energy 2|p|²/m is under 0.01 eV. The first transition at that point whose mean Kane energy is 1 eV or more lies 0.97 eV higher.", "Some polarisation reaches 1 per μm at 2.28 eV, and at 2.76 eV all of them do, a spread of 0.48 eV. The first polarisation lies along b and the last perpendicular to the ab plane, 90° apart. In between, the strongest absorption falls back to 1.6 per μm, at 2.60 eV.", "Up to 9 eV, the mean ε₂, smoothed by 0.1 eV, has peaks of 16 at 4.3 eV and 5.7 at 6.8 eV.", "The mean index rises by 0.2185 from 656 to 486 nm, for an Abbe number of 8.5, which doesn't count, since the crystal absorbs at or near those wavelengths.", "Sunlight (AM1.5G) offers 14.0 mA/cm² above the band gap of 2.03 eV, of which a film 500 nm thick on a mirror, with no reflection at its front, absorbs 8.0 by direct transitions. With only the radiative loss of a perfect absorber with that gap, a film's efficiency would be 12.7%.", "Spin–orbit coupling, which is left out, narrows the least direct gap by 0.48 eV, and may move the onsets by as much. The absorption at 589 nm could then be much stronger. A solar cell's efficiency could be far from this one."]}, "run_times": {"this_property": ["HSE06 single point with band energies (11 atoms, 30 k-points, bands at 8 k-points): 34 s on 16 vCPUs (Intel Xeon).", "r²SCAN+rVV10 single point with independent-particle optics (11 atoms, 48 k-points, 109 bands, k·p interpolation between the k-points): 88 s on 4 vCPUs (Intel Xeon).", "r²SCAN+rVV10 single point with independent-particle optics (11 atoms, 48 k-points, 1 k-point for the optics, 22 empty bands): 49 s on 4 vCPUs (Intel Xeon).", "Together these used 18 vCPU-minutes."]}}